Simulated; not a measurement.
{"formula": "YAu5Al2", "space_group": "Immm", "property": "relaxed structure and formation energy", "method": {"name": "r²SCAN", "program": "our DFT code", "known_error": "On alloys and other crystals with few anions or none in our tests, it missed measured formation enthalpies by 0.05 eV per atom and volumes by 1.5% on average. Its competing phases and elements may have used any of our builds. Put on one zero, their energies agreed within 0.13 meV per atom in nine of ten, but about one magnetic run in fifty ended in another state."}, "notes": ["A learned potential took the relaxation's first steps, and DFT finished it. No distortion of lower symmetry was looked for, except any that an order of spins or orbitals brings, so the crystal may be unstable against one.", "The values with spin–orbit coupling rest on a further run, with no atom moved. All the others leave it out. In our tests on six compounds, our DFT code and VASP differed by 0.01 eV per atom on average in the coupling's effect on the formation energy.", "The hull is built from a list of measured and predicted phases of these elements, in the same method. Most of those were relaxed by a learned potential and then loosely by DFT, which in a few left the potential's cell as it was.", "In our tests the cohesive energies of 22 transition metals missed by 0.4 eV per atom on average, and a compound carries its elements' errors in proportion.", "The states at the Fermi level are averaged over about 0.1 eV.", "A label such as Au1 counts that element's sites, in the structure's order.", "The formation energy is relative to hcp Y (ferromagnetic in r²SCAN, unlike the real metal; the moments lower that metal by about 40 meV per Y atom), fcc Au and fcc Al.", "Our list of phases has no other structure of this formula, so none was compared."], "structure": {"cell": {"a": 3.874, "b": 7.25, "c": 10.883}, "sites": [["Y", "2a", 0, 0, 0], ["Au", "2d", 0.5, 0, 0.5], ["Au", "8l", 0, 0.2162, 0.3651], ["Al", "4j", 0.5, 0, 0.2605]], "relaxed_in": "r²SCAN", "before_relaxation": {"source": "a calculated one from the Alexandria database", "space_group": "Immm", "cell": {"a": 3.774, "b": 7.476, "c": 11.063}, "sites": [["Y", "2a", 0, 0, 0], ["Au", "2d", 0.5, 0, 0.5], ["Au", "8l", 0, 0.2239, 0.3659], ["Al", "4j", 0.5, 0, 0.2618]]}}, "values": {"formation_energy_eV_per_atom": -0.519, "energy_above_hull_meV_per_atom": 101, "cohesive_energy_eV_per_atom": 4.07, "band_gap_eV": 0.0, "states_at_fermi_level_per_eV_per_atom": 0.32, "unenhanced_sommerfeld_coefficient_mJ_per_K2_per_mol_of_atoms": 0.75, "density_g_per_cm3": 12.25, "volume_Å3_per_atom": 19.1, "magnetic_order": "none", "formation_energy_with_spin_orbit_eV_per_atom": -0.536, "band_gap_with_spin_orbit_eV": 0.0, "states_at_fermi_level_with_spin_orbit_per_eV_per_atom": 0.32, "dimensions_of_bonding": 3, "is_polar": false, "nearest_neighbours_Å": {"Au–Al": 2.47, "Y–Au": 3.18}, "neighbours": {"Y": "10 Au (8 at 3.18 and 2 at 3.62 Å) and 4 Al at 3.43 Å", "Au1": "2 Al at 2.61 Å (180° apart), 8 Au at 2.89 Å and 2 Y at 3.62 Å", "Au2": "3 Al (1 at 2.47 and 2 at 2.74 Å), 6 Au at 2.89 to 3.20 Å and 2 Y at 3.18 Å", "Al": "7 Au (2 at 2.47, 1 at 2.61 and 4 at 2.74 Å) and 2 Y at 3.43 Å"}, "shortest_distances_of_other_pairs_Å": {"Y–Y": 3.87, "Al–Al": 3.87}, "lowest_mixture_of_other_formulas": [{"formula": "Y2Au9Al3", "space_group": "C2/c", "share_of_atoms": 0.875, "formation_energy_eV_per_atom": -0.651, "structure_is_from": "Alexandria"}, {"formula": "Au7Al4", "space_group": "P2_1/m", "share_of_atoms": 0.069, "formation_energy_eV_per_atom": -0.349, "structure_is_from": "our own calculations"}, {"formula": "AuAl2", "space_group": "Fm-3m", "share_of_atoms": 0.056, "formation_energy_eV_per_atom": -0.483, "structure_is_from": "the Materials Project"}], "energy_above_that_mixture_meV_per_atom": 101}, "notes_on_the_results": {"notes": ["No lower state came from starting with parallel spins."]}, "run_times": {"relaxation_and_ground_state": ["The learned potential PET-MAD, first guess at the structure, which DFT may not use (8 atoms): 13 s on 4 vCPUs (AMD EPYC).", "Our DFT code, r²SCAN single point, 5 runs (8 atoms): from 14 s (288 k-points, light settings) to 31 s (640 k-points) on 4 vCPUs (Intel Xeon), summing to 1.9 min.", "Our DFT code, r²SCAN relaxation, 2 runs (8 atoms): 7 s (288 k-points, 6 steps) and 9 s (640 k-points, 5 steps) on 16 vCPUs (AMD EPYC).", "Our DFT code, r²SCAN single point with band energies (8 atoms, 288 k-points, bands at 233 k-points): 15 s on 16 vCPUs (Intel Xeon).", "Our DFT code, r²SCAN single point with density of states (8 atoms, 135 k-points, 1,080-point k-mesh for the density of states): 35 s on 4 vCPUs (Intel Xeon).", "Our DFT code, r²SCAN+SOC single point with density of states (8 atoms, 135 k-points, 1,080-point k-mesh for the density of states): 55 s on 16 vCPUs (Intel Xeon).", "Together these used 34 vCPU-minutes."]}}